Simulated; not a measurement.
{"formula": "Ni2UO2(PO4)2", "space_group": "C2/m", "property": "band gap", "method": {"name": "HSE06, without phonons or spin–orbit coupling, but for the values that name the coupling", "program": "dft", "known_error": "In our tests on 44 magnetic insulators of 3d metals, HSE06 missed the measured gap, mostly an edge of absorption, by 0.7 eV on average, and was usually too wide."}, "notes": ["Whether the gap is direct is judged in the zone of the magnetic cell, which is twice as large as the crystal's primitive cell and folds its bands.", "Excitations within a partly filled d shell can absorb light far below this gap.", "That is with the moments along c, and is only an estimate, since a magnet's band edges may be other states in the two methods.", "The remaining notes are on the crystal's structure and ground state.", "r²SCAN+U can choose the wrong magnetic order, or give one to a crystal that really has none."], "structure": {"cell": {"a": 13.77, "b": 5.634, "c": 5.116, "beta": 109.54}, "sites": [["Ni", "4e", 0.25, 0.25, 0], ["U", "2a", 0, 0, 0], ["P", "4i", 0.3672, 0, 0.6072], ["O", "4i", 0.1259, 0, 0.9283], ["O", "4i", 0.2867, 0, 0.7555], ["O", "4i", 0.3167, 0, 0.2912], ["O", "8j", 0.0646, 0.2782, 0.3078]], "relaxed_in": "r²SCAN+U (U = 2.4 eV on Ni and 1 eV on uranium)", "starting_structure": "a guess, made by putting other elements into another crystal's structure, and relaxing or resizing it with learned potentials"}, "values": {"band_gap_eV": 3.34, "gap_type": "direct", "least_direct_gap_eV": 3.34, "band_gap_with_spin_orbit_eV": 3.17, "sizes_of_the_largest_moments_within_atomic_spheres_μB": {"Ni": 1.74}}, "ground_state": {"method": "r²SCAN+U", "program": "dft", "energy_above_hull_meV_per_atom": 0, "band_gap_eV": 2.03, "band_gap_with_spin_orbit_eV": 1.86, "magnetic_order": "antiferromagnetic"}, "notes_on_the_results": {"notes": ["The gap with spin–orbit coupling is HSE06's, less the 0.17 eV that the coupling takes from the gap in r²SCAN+U on this structure."]}, "run_times": {"this_property": ["HSE06 single point with band energies (30 atoms, 24 k-points, bands at 3 k-points, spin-polarised): 10 min on 16 vCPUs (Intel Xeon)."]}}